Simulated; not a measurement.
{"formula": "Cs2CdGe3S8", "space_group": "P2_12_12_1", "property": "relaxed structure and ground state", "method": {"name": "PBE", "program": "dft", "in_general": "The crystal is relaxed with density functional theory in a plane-wave PAW code, using PBE, a GGA functional, with spin. DFT starts from a learned potential's guess (PET-MAD or PET-OMat) where that lies near the starting structure, and from the starting structure too where the guess goes far. A few collinear magnetic orders are tried wherever a moment survives, and the relaxation keeps the starting symmetry unless such an order lowers it. All this is at 0 K, for perfectly ordered crystals, without zero-point energy, spin–orbit coupling, a Hubbard U or long-range dispersion forces."}, "structure": {"cell": {"a": 7.579, "b": 13.681, "c": 17.357}, "sites": [["Cs", "4a", 0.2238, 0.2132, 0.3489], ["Cs", "4a", 0.2474, 0.1356, 0.9402], ["Cd", "4a", 0.0267, 0.9927, 0.648], ["Ge", "4a", 0.0296, 0.5332, 0.3485], ["Ge", "4a", 0.2269, 0.5459, 0.6819], ["Ge", "4a", 0.2399, 0.5438, 0.0215], ["S", "4a", 0.0027, 0.1103, 0.7622], ["S", "4a", 0.0132, 0.4307, 0.243], ["S", "4a", 0.0089, 0.0984, 0.5251], ["S", "4a", 0.0148, 0.4259, 0.4513], ["S", "4a", 0.2108, 0.1239, 0.1497], ["S", "4a", 0.2046, 0.3887, 0.6388], ["S", "4a", 0.2355, 0.3852, 0.0628], ["S", "4a", 0.2351, 0.3742, 0.8484]], "relaxed_in": "PBE", "starting_structure": "a measured one from the Crystallography Open Database", "before_relaxation": {"space_group": "P2_12_12_1", "cell": {"a": 7.419, "b": 12.51, "c": 17.084}, "sites": [["Cs", "4a", 0.231, 0.1928, 0.3487], ["Cs", "4a", 0.2479, 0.1322, 0.9452], ["Cd", "4a", 0.0298, 0.9992, 0.6518], ["Ge", "4a", 0.029, 0.5297, 0.3461], ["Ge", "4a", 0.2315, 0.5481, 0.6774], ["Ge", "4a", 0.239, 0.5552, 0.0172], ["S", "4a", 0.0041, 0.1182, 0.7701], ["S", "4a", 0.009, 0.4218, 0.2393], ["S", "4a", 0.0097, 0.1158, 0.5307], ["S", "4a", 0.0124, 0.4124, 0.448], ["S", "4a", 0.2104, 0.1294, 0.15], ["S", "4a", 0.2138, 0.3768, 0.6371], ["S", "4a", 0.2323, 0.3833, 0.056], ["S", "4a", 0.2336, 0.3716, 0.8437]]}}, "values": {"volume_Å3_per_atom": 32.14, "density_g_per_cm3": 3.15, "formation_energy_eV_per_atom": -0.717, "band_gap_eV": 2.33, "least_direct_gap_eV": 2.33, "magnetic_order": "none"}, "measured": ["Measured at an unlisted temperature: a = 7.419 Å, b = 12.510 Å and c = 17.084 Å (Morris et al., Chemistry of Materials, 2013; COD 4001809). The relaxed volume is 13.5% larger. In the measured cell, the relaxed fractional coordinates put every atom within 0.27 Å of its measured place."], "notes_on_the_results": {"notes": ["Relaxed Cs₂CdGe₃S₈: space group P2_12_12_1, 56 atoms in the primitive cell, 32.14 Å³ per atom, 3.15 g/cm³", "Neighbours: Cs1 has 8 S at 3.67 to 4.18 Å [2 more S at 4.53 to 4.55 Å]. Cs2 has 9 S at 3.62 to 4.02 Å. Cd has 4 S (1 at 2.55, 2 at 2.56 and 1 at 2.58 Å) [CdS₄ tetrahedron, angles 102 to 116°]. Ge1, Ge2 and Ge3 have 4 S at 2.18 to 2.31 Å [GeS₄ tetrahedron, angles 96 to 118°]. S1 and S5 have 1 Ge at 2.18 to 2.20 Å, 1 Cd at 2.55 to 2.56 Å (Ge–S–Cd 98 to 107°) and 2 Cs at 3.62 to 3.74 Å. S2, S4 and S6 have 2 Ge at 2.26 to 2.31 Å (84 to 105° apart) and 2 Cs at 3.76 to 4.18 Å. S3 has 1 Ge at 2.18 Å, 1 Cd at 2.58 Å (Ge–S–Cd 99°) and 3 Cs (1 at 3.80, 1 at 3.98 and 1 at 4.01 Å). S7 has 2 Ge at 2.29 Å (84° apart) and 3 Cs (1 at 3.71, 1 at 3.89 and 1 at 4.02 Å). S8 has 1 Ge at 2.19 Å, 1 Cd at 2.56 Å (Ge–S–Cd 105°) and 1 Cs at 3.64 Å. The shortest Ge–Ge distance is 3.05 Å and Cd–Ge 3.60 Å.", "Formation energy: −0.717 eV per atom, from bcc Cs (space group Im-3m), hcp Cd (space group P6_3/mmc), Ge (space group Fd-3m) and orthorhombic S₈ (space group Fddd).", "Magnetism: no moments survive from a start with parallel spins.", "Band gap (PBE): 2.33 eV, direct, at Γ."]}, "run_times": {"this_calculation": ["The learned potential PET-MAD, first guess at the structure, which DFT may not use (56 atoms): 31 s on 4 vCPUs (Intel Xeon).", "PBE single point, 2 runs (56 atoms): 37 s (8 k-points, spin-polarised) and 63 s (45 k-points) on 16 vCPUs (Intel Xeon).", "PBE relaxation (56 atoms, 8 k-points, 8 steps): 1.8 min on 16 vCPUs (AMD EPYC).", "PBE single point with band energies, 3 runs (56 atoms, 6 k-points): from 45 s (bands at 9 k-points) to 77 s (bands at 23 k-points) on 16 vCPUs, summing to 3.1 min.", "Together these used 1.8 vCPU-hours."]}}